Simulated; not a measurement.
{"formula": "Pd2TeSe2", "space_group": "P2_1/m", "property": "Bader charges", "method": {"name": "r²SCAN, with Bader's analysis of the density", "program": "our DFT code", "known_error": "In our tests on over 100 crystals, our DFT code's and VASP's mean charges of an element differed by 0.01 e in the median, and by about 0.3 e at most, in perchlorates, where our DFT code's match a calculation with all the electrons."}, "notes": ["A Bader charge is not an oxidation state: in a salt it's usually smaller, and in an alloy it also counts how the atoms share the space.", "Our own script averages the atoms' charges, and gives any maximum of the density on a bond between two like atoms of a non-metal or metalloid to those atoms.", "Electrons between the atoms, as in an electride, count as an atom's unless the density has a maximum there.", "The values leave out spin–orbit coupling."], "values": {"mean_charges_e": {"Pd": 0.06, "Te": 0.18, "Se": -0.15}, "mean_basin_volumes_Å3": {"Pd": 18.2, "Te": 26.0, "Se": 25.2}}, "structure": {"cell": {"a": 6.909, "b": 3.949, "c": 8.742, "beta": 109.01}, "sites": [["Pd", "2e", 0.0698, 0.25, 0.399], ["Pd", "2e", 0.7365, 0.25, 0.9918], ["Te", "2e", 0.0049, 0.25, 0.8323], ["Se", "2e", 0.4963, 0.25, 0.1591], ["Se", "2e", 0.7197, 0.25, 0.4495]], "relaxed_in": "r²SCAN", "starting_structure": "a calculated one from the Alexandria database"}, "ground_state": {"method": "r²SCAN", "program": "our DFT code", "energy_above_hull_meV_per_atom": 119, "magnetic_order": "none"}, "run_times": {"this_property": ["Our DFT code, r²SCAN single point with Bader charges (10 atoms, 384 k-points): 9 s on 16 vCPUs (AMD EPYC)."]}}